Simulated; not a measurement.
{"material": "amorphous Zr₀.₉Sc₀.₁O₁.₉₅ on 4H-SiC", "family": "amorphous insulators on GaN and silicon carbide", "design": {"channel": "4H-SiC", "host": "Zr", "guest": "Sc", "share": 0.1, "nitrogen": 0}, "what": "one cell of amorphous Zr₀.₉Sc₀.₁O₁.₉₅", "formula": "Sc4Zr31O68", "method": "Quenched from the melt with the learned potential PET-MAD, which also gave the vibrations, and relaxed with its cell in r²SCAN (our DFT code). The gap with vibrations is from one snapshot, so its difference from the gap at rest is noisy. A gap is at Γ. It passes over one filled level for every 20 anions, and up to as many empty ones that are spread over fewer than ten atoms. The optical permittivity is from r²SCAN in VASP.", "check_against_measurements": {"summary": "Barriers for holes were compared with 18 photoemission values from three groups, mostly of simple oxides on GaN. A change of insulator within one group's values was 0.63 eV off, against 1.03 eV for predicting no change, but among the metal oxides alone it was hardly better than predicting no change. Barriers for electrons failed the same check (1.6 eV off, no better than no change), and oxynitrides, the interface's own dipole and the other properties are unchecked.", "properties": {"barrier for holes": {"bar": "missed, with an error in a change of 0.63 eV, where 0.5 was allowed and predicting no change gives 1.03", "least_change_taken_as_resolved": "0.65 eV"}}, "failed": {"barrier for electrons": "an error in a change of 1.63 eV, against a bar of 0.50 and 1.60 for predicting no change"}}, "known_limit": "Against 12 measured cases on GaN and SiC, ten of this method's conduction edges were within about 0.8 eV, as often high as low. MgO's was about 3 eV too low, and that of an oxide of Al and Ti 1.5 eV too high. So a change in the barrier for electrons between insulators was no better than predicting none.", "caveats": ["By our own rule, a cell is partly crystallised if its cations' strongest Bragg peak is over half a perfect crystal's. Glassy ones have 0.15 to 0.4 of it, and some lie between.", "The hybrid's gaps of these glasses can miss those of real films by about 2 eV either way. Silica's is 9.9 eV against a measured 8.9 (Afanas'ev and Stesmans, 2000), and MgO's barriers on GaN are 2.3 eV for holes and 0.1 for electrons, against a measured 1.2 and 2.8 (Supardan and colleagues, 2019)."], "quench_ps": 13.8, "partly_crystallised": false, "density_g_cm3": 5.26, "optical_permittivity_zz": 4.643, "gap_ev": {"r2scan": 4.005, "hse06": 5.102, "dielectric_dependent_pbe0": 5.539, "dielectric_dependent_pbe0_with_vibrations": 5.384}, "cations": {"Sc": {"anions_around": 7.0, "median_bond_angstrom": 2.141}, "Zr": {"anions_around": 6.71, "median_bond_angstrom": 2.144}}, "largest_force_left_ev_angstrom": 0.046, "structure_from_learned_potential": {"lattice_angstrom": [[10.949, 0.0, 0.0], [0.0, 10.949, 0.0], [0.0, 0.0, 10.949]], "sites_fractional": [["O", 0.6062, 0.9043, 0.1904], ["Zr", 0.3119, 0.2528, 0.6481], ["Zr", 0.6899, 0.0719, 0.2473], ["Zr", 0.0038, 0.2874, 0.1367], ["O", 0.97, 0.6338, 0.1343], ["O", 0.4813, 0.6923, 0.2593], ["O", 0.1057, 0.7939, 0.6165], ["Zr", 0.1872, 0.944, 0.5316], ["Zr", 0.8688, 0.7737, 0.2254], ["Zr", 0.3695, 0.6588, 0.1022], ["O", 0.2812, 0.657, 0.7157], ["O", 0.3986, 0.4107, 0.712], ["Zr", 0.3452, 0.0372, 0.8573], ["Zr", 0.341, 0.4693, 0.3406], ["O", 0.0215, 0.1626, 0.9793], ["O", 0.0104, 0.1884, 0.6475], ["O", 0.0173, 0.7446, 0.3389], ["O", 0.455, 0.2633, 0.5184], ["Zr", 0.2849, 0.3003, 0.0879], ["O", 0.5361, 0.7178, 0.6962], ["Zr", 0.4541, 0.8833, 0.3108], ["Sc", 0.26, 0.1733, 0.3566], ["O", 0.3651, 0.0405, 0.2642], ["O", 0.7397, 0.6416, 0.206], ["O", 0.0233, 0.233, 0.3931], ["O", 0.3246, 0.8327, 0.1683], ["O", 0.1455, 0.4079, 0.1878], ["Zr", 0.2662, 0.514, 0.829], ["O", 0.6706, 0.3203, 0.5954], ["Zr", 0.9684, 0.7179, 0.5184], ["O", 0.5295, 0.987, 0.9051], ["O", 0.8465, 0.6327, 0.6586], ["Zr", 0.3924, 0.7275, 0.583], ["O", 0.3902, 0.4796, 0.1499], ["O", 0.8749, 0.3993, 0.5079], ["O", 0.3091, 0.1195, 0.0217], ["O", 0.5934, 0.1634, 0.1325], ["Zr", 0.2286, 0.9897, 0.1361], ["O", 0.8601, 0.0743, 0.8085], ["O", 0.4588, 0.183, 0.77], ["O", 0.3722, 0.2903, 0.2623], ["O", 0.1954, 0.3681, 0.9338], ["Zr", 0.9855, 0.0504, 0.326], ["O", 0.6612, 0.5646, 0.5306], ["O", 0.5365, 0.4588, 0.3488], ["O", 0.8335, 0.826, 0.0415], ["Sc", 0.8375, 0.2952, 0.3667], ["O", 0.9988, 0.9701, 0.4987], ["O", 0.9078, 0.4218, 0.2404], ["Sc", 0.5277, 0.4402, 0.5642], ["O", 0.2301, 0.352, 0.4563], ["O", 0.0461, 0.649, 0.8217], ["Zr", 0.5533, 0.3312, 0.1861], ["O", 0.1615, 0.0004, 0.3446], ["O", 0.6989, 0.8025, 0.841], ["O", 0.1697, 0.3773, 0.6956], ["O", 0.6838, 0.2724, 0.8604], ["O", 0.7788, 0.5952, 0.9087], ["O", 0.4547, 0.3061, 0.0139], ["Zr", 0.0521, 0.3547, 0.542], ["O", 0.5734, 0.0258, 0.3914], ["O", 0.5245, 0.7272, 0.0083], ["O", 0.6222, 0.4851, 0.7556], ["O", 0.6785, 0.0576, 0.6532], ["O", 0.392, 0.5662, 0.5001], ["Zr", 0.6433, 0.8755, 0.012], ["Zr", 0.0534, 0.2682, 0.8243], ["Zr", 0.6253, 0.6296, 0.3538], ["Zr", 0.0651, 0.5603, 0.2752], ["O", 0.2408, 0.6104, 0.273], ["O", 0.8526, 0.8528, 0.6466], ["Zr", 0.6729, 0.0991, 0.8377], ["Zr", 0.9308, 0.9963, 0.9836], ["O", 0.6711, 0.4304, 0.0947], ["Zr", 0.8766, 0.0459, 0.6229], ["O", 0.8093, 0.1255, 0.4625], ["Zr", 0.5928, 0.6412, 0.855], ["O", 0.2179, 0.1566, 0.7843], ["O", 0.7954, 0.732, 0.4228], ["Zr", 0.6127, 0.1635, 0.5112], ["O", 0.2362, 0.9132, 0.9485], ["O", 0.047, 0.5476, 0.4681], ["Zr", 0.8295, 0.5137, 0.0704], ["O", 0.2946, 0.909, 0.7088], ["O", 0.5546, 0.7787, 0.4633], ["O", 0.0351, 0.9639, 0.1411], ["O", 0.2611, 0.1118, 0.5356], ["O", 0.2475, 0.6589, 0.9558], ["O", 0.324, 0.8452, 0.4553], ["Zr", 0.52, 0.3499, 0.8519], ["O", 0.9404, 0.3903, 0.7415], ["O", 0.9405, 0.385, 0.9971], ["O", 0.6597, 0.2505, 0.3362], ["Zr", 0.1741, 0.7871, 0.8194], ["Zr", 0.8854, 0.735, 0.8217], ["Sc", 0.6968, 0.7524, 0.5882], ["O", 0.4402, 0.5277, 0.9052], ["O", 0.7486, 0.037, 0.007], ["O", 0.8362, 0.9466, 0.2824], ["O", 0.1602, 0.1777, 0.1874], ["O", 0.0043, 0.8796, 0.8595], ["O", 0.8727, 0.172, 0.2143], ["Zr", 0.7893, 0.4496, 0.6668]]}, "structure_after_r2scan": {"lattice_angstrom": [[11.045, 0.131, 0.086], [0.131, 11.191, -0.301], [0.086, -0.301, 10.471]], "sites_fractional": [["O", 0.6059, 0.9063, 0.1783], ["Zr", 0.3086, 0.2598, 0.6529], ["Zr", 0.6981, 0.0649, 0.2263], ["Zr", 0.0001, 0.2824, 0.1557], ["O", 0.9513, 0.608, 0.139], ["O", 0.4863, 0.6971, 0.2608], ["O", 0.1042, 0.8104, 0.6274], ["Zr", 0.1917, 0.9531, 0.5329], ["Zr", 0.85, 0.7572, 0.2274], ["Zr", 0.376, 0.6532, 0.103], ["O", 0.2756, 0.6569, 0.7145], ["O", 0.3891, 0.4163, 0.7185], ["Zr", 0.35, 0.0438, 0.8472], ["Zr", 0.338, 0.4674, 0.3452], ["O", 0.0447, 0.1644, 0.9869], ["O", 0.0176, 0.1931, 0.6353], ["O", 0.0093, 0.7605, 0.3314], ["O", 0.4615, 0.2695, 0.5225], ["Zr", 0.2783, 0.2974, 0.0908], ["O", 0.5237, 0.713, 0.7106], ["Zr", 0.462, 0.8842, 0.3139], ["Sc", 0.2797, 0.171, 0.3609], ["O", 0.3791, 0.0411, 0.264], ["O", 0.7252, 0.6213, 0.2023], ["O", 0.9982, 0.2406, 0.3754], ["O", 0.3335, 0.835, 0.1655], ["O", 0.1323, 0.4117, 0.2117], ["Zr", 0.2497, 0.5229, 0.8326], ["O", 0.6919, 0.3291, 0.5565], ["Zr", 0.9629, 0.7442, 0.5228], ["O", 0.54, 0.9887, 0.8918], ["O", 0.8595, 0.6476, 0.6619], ["Zr", 0.3882, 0.7378, 0.5893], ["O", 0.38, 0.4734, 0.1529], ["O", 0.8873, 0.4282, 0.4981], ["O", 0.3183, 0.1164, 0.0233], ["O", 0.629, 0.1698, 0.0889], ["Zr", 0.2401, 0.9887, 0.1368], ["O", 0.8715, 0.0989, 0.8223], ["O", 0.4502, 0.1915, 0.772], ["O", 0.3805, 0.2903, 0.2633], ["O", 0.1963, 0.3757, 0.9424], ["Zr", 0.9836, 0.0439, 0.3217], ["O", 0.6627, 0.5723, 0.5418], ["O", 0.5419, 0.4554, 0.3441], ["O", 0.8193, 0.7869, 0.0355], ["Sc", 0.8131, 0.2986, 0.3898], ["O", 0.0019, 0.9701, 0.4996], ["O", 0.8471, 0.3842, 0.225], ["Sc", 0.5302, 0.4415, 0.5639], ["O", 0.2296, 0.3417, 0.466], ["O", 0.0593, 0.6374, 0.8337], ["Zr", 0.5557, 0.3264, 0.1767], ["O", 0.1669, 0.0128, 0.3477], ["O", 0.7058, 0.7757, 0.8223], ["O", 0.1604, 0.3814, 0.7056], ["O", 0.6789, 0.2837, 0.85], ["O", 0.7808, 0.5648, 0.891], ["O", 0.4482, 0.2923, 0.0167], ["Zr", 0.0461, 0.352, 0.5436], ["O", 0.5831, 0.0212, 0.393], ["O", 0.5281, 0.7285, 0.0084], ["O", 0.6114, 0.473, 0.7437], ["O", 0.6832, 0.0787, 0.6695], ["O", 0.4003, 0.5687, 0.4997], ["Zr", 0.6413, 0.8679, 0.9912], ["Zr", 0.0489, 0.2772, 0.8321], ["Zr", 0.6205, 0.6275, 0.3623], ["Zr", 0.0792, 0.585, 0.2788], ["O", 0.2517, 0.6198, 0.2768], ["O", 0.8376, 0.8734, 0.6279], ["Zr", 0.6809, 0.1162, 0.8713], ["Zr", 0.9471, 0.0137, 0.9922], ["O", 0.6356, 0.4353, 0.0547], ["Zr", 0.8722, 0.0526, 0.6265], ["O", 0.8101, 0.1218, 0.4575], ["Zr", 0.5899, 0.6259, 0.8564], ["O", 0.2154, 0.1579, 0.784], ["O", 0.7868, 0.7284, 0.4187], ["Zr", 0.6119, 0.1604, 0.5151], ["O", 0.2372, 0.9227, 0.9416], ["O", 0.0544, 0.5752, 0.4664], ["Zr", 0.8117, 0.4883, 0.0718], ["O", 0.3078, 0.9001, 0.7027], ["O", 0.5514, 0.7847, 0.479], ["O", 0.0511, 0.9627, 0.1401], ["O", 0.2882, 0.1043, 0.5398], ["O", 0.2444, 0.6711, 0.9678], ["O", 0.32, 0.8443, 0.4489], ["Zr", 0.5126, 0.3568, 0.8611], ["O", 0.9344, 0.3888, 0.7329], ["O", 0.9447, 0.3698, 0.995], ["O", 0.6508, 0.231, 0.3221], ["Zr", 0.172, 0.7907, 0.8218], ["Zr", 0.893, 0.7113, 0.8581], ["Sc", 0.6927, 0.761, 0.6105], ["O", 0.4316, 0.5348, 0.9183], ["O", 0.7632, 0.0071, 0.0091], ["O", 0.8373, 0.9384, 0.2706], ["O", 0.1692, 0.1835, 0.1972], ["O", 0.9974, 0.8697, 0.8725], ["O", 0.8821, 0.1406, 0.1838], ["Zr", 0.7916, 0.4688, 0.6645]]}, "run_times": ["r²SCAN and HSE06 on the channel's crystal in our DFT code (8 atoms): 8 s on 16 vCPUs (Intel Xeon).", "melt, quench and vibrations of the glass with PET-MAD, 6 runs (103 atoms): 1,187 to 2,094 s each on 4 vCPUs (AMD EPYC, Intel Xeon).", "r²SCAN relaxation of the glass in our DFT code, 6 runs (103 atoms): 127 to 1,680 s each on 16 vCPUs (AMD EPYC, Intel Xeon).", "levels of the glass in our DFT code, once with HSE06 and twice with dielectric-dependent PBE0, 6 runs (103 atoms): 206 to 635 s each on 16 vCPUs (AMD EPYC, Intel Xeon).", "melt and quench of the insulator on the channel with PET-MAD, 10 runs (283 atoms): 1,147 to 2,979 s each on 16 vCPUs (AMD EPYC).", "r²SCAN relaxation of the stack in our DFT code, 10 runs (379 atoms): 227 to 601 s each on 16 vCPUs (Intel Xeon)."]}